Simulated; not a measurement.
{"what": "Modifying a surface, as before an etch: O replaced by 2 F, on a rearranged form of fluorinated monoclinic ZrO₂(-111), with F", "coverage": "1 exchange in the cell, which is 0.8 per nm², or 1/3 for each (1×1) cell of the unreconstructed face", "series": "The coverage changes, through 1, 2, 3, 4 and 6 in the cell.", "method": "Plane-wave PAW DFT in our DFT code, with a smooth cutoff centred on 570 eV, a Γ-centred 2×2 mesh, a dipole correction, and Gaussian smearing of 0.02 eV, extrapolated to zero. Slabs and gases were relaxed in r²SCAN+rVV10. RPBE, rev-vdW-DF2 and HSE06 are single points on the r²SCAN+rVV10 structures and lattice, and of those only rev-vdW-DF2 has dispersion. The cell keeps the untreated lattice, so a modified layer can be strained. Energies have no zero-point, thermal or spin–orbit terms, and none is a barrier. Each slab's energy had a search for lower electronic states, spin-polarised ones included (a lighter one in HSE06). Each gas is the lowest of a few shapes, in each functional's own lowest spin, which needn't be the measured ground state.", "starting_surface": "Zr₃₆F₄₈O₄₈, over 133.1 Å². The slab was cut from the bulk crystal, with 3 trilayers, of which the lowest is held. Some of the top layer's O were each exchanged for two F, at places that were sought with the learned potential PET-MAD and ranked in r²SCAN+rVV10. That layer is an oxyfluoride, with about a quarter of the F below the surface. Its back has the same ending, which is held too. All that, and any count in its name, describes the surface as it was first made. A further search with nothing added, on learned potentials and then in DFT, found a rearranged form, which is the start here. Its energy against the first, in eV a cell, is -1.83 in r²SCAN+rVV10, -3.66 in RPBE and -2.19 in rev-vdW-DF2. Back bonds broken: 12 Zr–O and 12 Zr–F. New ones: 8 Zr–F and 9 Zr–O. Some F has gone into the slab, down to 2.4 Å under the first form's top cation. Atoms other than H, N, O, S and halogens that lie over 1.2 Å from the first places that they best match: 1 Zr (up to 2.0 Å; 1 lifted, by up to 1.9). Its top, from which heights count, lies 1.7 Å above the first form's. A real surface needn't have this form.", "search": "Basin hopping with short anneals, on the learned potentials PET-MAD-XS and PET-MAD-S (1.6), which have no spin, tried 5,042 structures, with the added atoms on the surface, in its bonds and beneath it. The lowest from a search that began on the surface as it was first made was a start and a candidate too. The lowest structures on like materials were also tried here, first on a learned potential. The surface's own atoms could move, but none was added or lost beyond the exchange, which fixes only the net composition. A structure didn't count if a molecule had come off, if two like added atoms had bonded, if one lay among the held atoms, or if it stood over 6 Å above the starting top. DFT calculated 19 of them and relaxed 14, with PET-MAD-S choosing the optimiser's steps. The lowest in this cell needn't be the real surface's form, nor one that it can reach.", "known_errors": "This surface's values haven't been checked against measurements. On elemental metals, r²SCAN+rVV10 overbound 14 measured adatoms by a mean 12% of their bonds (0.41 eV), and RPBE erred by 5%. Against nine measured enthalpies of reactions among main-group gases, the bare electronic energies were off by a mean 2% (0.16 eV) in r²SCAN+rVV10, 8% in RPBE, 5% in rev-vdW-DF2 and 2% in HSE06. Against four of tungsten's fluorides, which also lack spin–orbit coupling, r²SCAN+rVV10 overbound by a mean 7% (0.9 eV). Removal energies haven't been checked against measurements, and aren't etch rates. They can jump by several eV between coverages, with how well the hole heals. Of about 1,600 whose remaining atoms another calculation also reached, a fifth were over 10% lower with the rest in its lowest known form. RPBE's removal energies can be far below the others'. In one test each on Si, TiN and HfO₂, relaxing the slabs in RPBE at its own volume raised them by 1, 5 and 19% (up to 0.65 eV), which closed under a fifth of that difference. A second search, twice as hard and from another seed, ended over 0.05 eV a cell above or below the first in 3 of 78 plain overlayers, and in 33 of 76 rebuilt layers. Those 33 differed by a median 3% of the mean reaction energy (0.04 eV), and four by over 10%. On the same structures and one k-point, VASP differed from our DFT code by a mean 0.7% in both 173 reaction energies (0.01 eV) and 100 removal energies (0.03 eV). Lower structures can still have been missed. A rebuilt layer's shift of levels depends on the structure that its search ended in, which all the methods share. In 76 such layers a second search moved it by a mean 22% (0.24 eV) in r²SCAN+rVV10, and by up to 2 eV, with a change of sign. It moved 78 plain overlayers' shifts by a mean 4%, and seven of those by 0.05 to 0.5 eV.", "lowest_structure_in_r²SCAN+rVV10": "Back bonds broken in the cell, besides those of the atoms that were exchanged: 1 (1 of them to the starting surface's bridging OH, NHₓ or F). Added atoms that lie beneath a neighbour: 1. New bonds among the surface's own atoms: 1 Zr–F.", "reaction_energies_eV (negative is downhill)": [{"reaction": "O(surface) + 2 HF(g) → 2 F(surface) + H₂O(g)", "mean_from_the_starting_surface": {"r²SCAN+rVV10": -1.32, "RPBE": -0.36, "rev-vdW-DF2": -0.95, "HSE06": -0.9}, "methods_on_its_sign": "they agree"}, {"reaction": "O(surface) + F₂(g) → 2 F(surface) + 1/2 O₂(g)", "mean_from_the_starting_surface": {"r²SCAN+rVV10": -4.46, "RPBE": -3.4, "rev-vdW-DF2": -3.95, "HSE06": -4.1}, "methods_on_its_sign": "they agree"}], "taking_off_an_atom": {"about": "The energy to take one atom of the surface into the gas, alone or with ligands from within 5 Å. PET-MAD-S ranked up to 12 unlike atoms that have enough within that reach, mostly with only their own and the nearest others, and DFT relaxed what the easiest of those left behind. That had no further search, so each value is an upper bound on its reaction's energy in this cell. A lone atom was taken from a modified site. Bonds and moves are net changes, since a like atom can drop into the hole. Only these products were tried.", "from_this_surface": [{"leaves_as": "ZrF₄(g)", "its_unpaired_electrons_in_r²SCAN+rVV10": 0, "energy_eV": {"r²SCAN+rVV10": 3.01, "RPBE": 0.14, "rev-vdW-DF2": 2.16, "HSE06": 1.7}, "methods_on_the_sign": "they agree", "bonds_cut": {"Zr–F": 6}, "net_bonds_gained_by_the_rest": {"Zr–F": 2}, "its_ligands": "It had 4 of its 4 ligands already.", "atoms_tried": 8, "largest_move_of_the_rest_Å": 1.68}]}, "the_modified_layer": {"about": "All in r²SCAN+rVV10, as means over each group. For the surface's own atoms, two numbers are the values before and after the modification. Bonds are judged by distance. A back bond joins two of the starting surface's atoms, other than H and terminal groups, and counts as broken once it's 25% longer or another atom has gone into it. ICOHP (more negative for a stronger covalent bond, and not a bond energy) and the bond order ICOBI come from our DFT code's own, still provisional projection, and compare only between bonds of the same elements. Bader's charges are left out where their basins are in doubt. Löwdin's depend on the projection, and show only trends. The starting surface already has atoms like the added ones, so which count as added, here and in the structure, goes only by matching their places, and differs from the net change. That also counts any contact that has only slipped across our limit for a bond, with hardly a move.", "added_atoms": [{"atoms": "1 F, bonded to 2 Zr", "height_over_those_Å": 0.58, "Bader_charge_e": -0.75, "Löwdin_charge_e": -0.46, "F–Zr": {"length_Å": 2.123, "ICOHP_eV": -3.72, "ICOBI": 0.41}}, {"atoms": "1 F, bonded to 3 Zr, with at least one of those over 0.6 Å above it", "height_over_those_Å": 0.21, "Bader_charge_e": -0.78, "Löwdin_charge_e": -0.46, "F–Zr": {"length_Å": 2.248, "range_Å": [2.14, 2.34], "ICOHP_eV": -2.6, "ICOBI": 0.27}}], "net_change_in_the_count_of_F_atoms, by_their_bonds_to_atoms_other_than_H": {"F with 1": -1, "F with 2": 3}, "lowest_and_highest_added_atom_over_the_starting_top_Å": [-4.72, -1.81], "mean_distance_to_the_nearest_like_added_atom_Å": {"F": 4.26}, "the_surface's_atoms": [{"atoms": "5 Zr, bonded to 1 F of the added atoms", "rise_Å": 0.05, "Bader_charge_e": [2.76, 2.78], "change_of_Löwdin_charge_e": 0.02, "back_bonds_an_atom": {"before": 6.2, "kept": 5.4, "broken": 0.2, "lost_in_the_exchange": 0.6}, "kept_back_bonds": {"to": "F, O", "length_Å": [2.167, 2.165], "ICOHP_eV": [-3.73, -3.82], "ICOBI": [0.449, 0.464]}}], "broken_back_bonds_in_the_cell": 1}, "levels_eV": {"about": "The edges are the highest filled and lowest empty levels on the mesh, from the vacuum over the top face. The whole slab's are often states of its untreated back, so the upper half's take only levels with a third or more of their weight above about the starting slab's middle, and can jump by 1 eV or more as a level crosses that share. They are a thin slab's, which may be surface states, and aren't the bulk's ionisation energy or electron affinity.", "edges": {"r²SCAN+rVV10": {"before": {"whole_slab": [-9.17, -4.96], "upper_half": [-9.17, -4.47]}, "after": {"whole_slab": [-9.58, -5.08], "upper_half": [-9.58, -4.27]}}, "HSE06": {"before": {"whole_slab": [-10.05, -4.7], "upper_half": [-10.05, -4.17]}, "after": {"whole_slab": [-10.48, -4.82], "upper_half": [-10.48, -4.03]}}}, "rise_of_the_vacuum_level_over_the_held_atoms'_potential": {"r²SCAN+rVV10": 0.09, "RPBE": 0.08, "rev-vdW-DF2": 0.08, "HSE06": 0.09}}, "other_structures": {"others_that_r²SCAN+rVV10_relaxed_to_within_0.01_to_0.2_eV_a_cell": 3, "some_with_other_sites_or_bonds (which needn't be the next lowest)": [{"r²SCAN+rVV10_energy_above_this_one_eV_a_cell": 0.01, "added_atoms": "1 F bonded to 1 Zr; 1 F bonded to 3 Zr, with at least one of those over 0.6 Å above it. Broken bonds of the surface's own: 0."}, {"r²SCAN+rVV10_energy_above_this_one_eV_a_cell": 0.05, "added_atoms": "1 F bonded to 2 Zr; 1 F bonded to 3 Zr, with at least one of those over 0.6 Å above it. Broken bonds of the surface's own: 11. New ones: 10."}, {"r²SCAN+rVV10_energy_above_this_one_eV_a_cell": 0.36, "added_atoms": "1 F bonded to 1 Zr; 1 F bonded to 3 Zr. Broken bonds of the surface's own: 0."}]}, "structure": {"about": "Relaxed in r²SCAN+rVV10, in Cartesian Å, and without its 55 deepest atoms.", "cell": [[11.97, 0.0, 0.0], [-4.981, 11.115, 0.0], [0.0, 0.0, 30.0]], "added": ["F -2.18 10.43 12.73", "F -3.29 7.52 9.82"], "others": ["F -4.30 9.72 14.46", "F 5.01 0.38 13.47", "F -1.46 3.81 13.19", "F 4.99 3.50 12.87", "Zr -4.16 9.68 12.59", "F 5.92 10.73 12.57", "F 6.27 8.20 12.55", "F -0.28 7.25 12.46", "F 1.89 4.97 12.38", "F -2.97 8.08 12.16", "F 8.18 3.50 11.94", "F 2.67 7.52 11.89", "F 6.65 5.96 11.84", "F 1.31 9.92 11.80", "F 0.98 0.49 11.72", "Zr 4.52 0.04 11.70", "F 0.37 2.87 11.60", "Zr -1.56 3.69 11.32", "O 3.36 1.72 11.30", "O -2.44 5.60 11.24", "O 4.15 5.45 11.11", "O 5.87 1.52 11.07", "O 9.74 1.73 11.06", "O 4.33 9.20 11.05", "Zr 5.08 7.23 11.04", "Zr 4.62 3.40 11.03", "Zr -1.30 7.22 10.85", "F -1.12 9.29 10.78", "F -0.03 5.34 10.72", "Zr 2.12 5.81 10.69", "F 6.97 9.57 10.60", "Zr 5.32 10.95 10.59", "Zr 7.68 2.12 10.44", "Zr 2.47 9.17 10.30", "Zr 1.62 1.91 10.29", "Zr 7.76 5.41 10.23", "F 0.86 7.67 10.14", "O 6.41 3.88 10.10", "O 2.55 3.80 9.94", "O 8.18 0.07 9.93", "F 2.49 0.04 9.64", "O 3.35 7.35 9.61", "O 8.94 3.71 9.60", "F -0.12 0.89 9.48", "O 6.16 6.71 9.44", "F 0.63 10.36 9.39", "F -0.16 3.30 9.25", "O -1.20 6.68 8.74", "F 4.50 2.79 8.71", "O 5.18 10.29 8.62", "O 1.64 5.69 8.37", "O 7.31 1.94 8.31", "O 1.80 1.96 8.14", "O 2.46 9.31 8.12", "O 8.07 5.64 8.08", "O -3.94 9.39 8.05", "Zr 2.72 3.89 7.77", "Zr 8.48 0.13 7.76", "Zr -2.87 7.62 7.73", "O 9.75 1.77 7.66", "O -1.50 9.19 7.66", "O 4.09 5.40 7.64", "Zr 2.95 7.25 7.54", "Zr -2.72 10.96 7.53", "Zr 8.61 3.61 7.52", "O 4.27 0.47 7.35", "Zr 6.03 6.08 7.35", "Zr -0.29 2.34 7.33", "Zr 0.40 9.77 7.32", "O 4.90 7.85 7.24", "Zr -0.15 5.77 7.21", "O -1.44 4.19 7.17", "Zr 6.23 9.41 7.10", "Zr 5.59 1.98 7.07", "O 0.90 7.73 6.84", "O 6.53 3.99 6.84"]}, "run_times": ["r²SCAN+rVV10 relaxation of the starting surface in our DFT code, with other functionals' single points, 2 runs (132 atoms): 1,147 to 1,765 s each on 16 vCPUs (AMD EPYC, AMD EPYC 9755).", "r²SCAN+rVV10 relaxations of a gas in our DFT code, with other functionals' single points, 5 runs (2 to 5 atoms): 143 to 1,851 s each on 8 vCPUs (AMD EPYC, Intel Xeon).", "r²SCAN+rVV10 relaxations with the treatment undone, in our DFT code (132 atoms): 266 s on 16 vCPUs (AMD EPYC).", "HSE06 single points in our DFT code, from r²SCAN+rVV10's states, 2 runs (132 to 133 atoms): 3,235 to 3,269 s each on 32 vCPUs (AMD EPYC 9755, Intel Xeon).", "basin hopping on the learned potentials PET-MAD-XS and PET-MAD-S (1.6), 3 runs (133 atoms): 1,625 to 2,175 s each on 16 vCPUs (AMD EPYC).", "r²SCAN+rVV10 relaxations of a coverage's candidates in our DFT code, with other functionals' single points, 2 runs (133 atoms): 1,651 to 4,891 s each on 16 vCPUs (AMD EPYC 9755, Intel Xeon).", "relaxations with a learned potential, and not DFT (133 atoms): 2 s on one shared H100.", "r²SCAN+rVV10 relaxations of the surfaces that products leave behind, in our DFT code, with other functionals' single points (128 atoms): 812 s on 16 vCPUs (AMD EPYC)."]}